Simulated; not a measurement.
{"formula": "Mg2Pd4Au3", "space_group": "C2/m", "property": "orbital make-up of the electronic states", "method": {"name": "r²SCAN, with Löwdin's projections of the states", "program": "our DFT code", "known_error": "In our tests on 61 crystals, our DFT code and VASP agreed within 0.05 eV on a centre and 1 point on a share nine times in ten, but another choice of orbitals often changes a share by 10 to 60% of itself, and typically moves a centre by 0.1 eV, or by 0.3 for an early metal's d and 0.7 for a metal's p."}, "notes": ["Our DFT code projects the states on free atoms' orbitals, made orthogonal by Löwdin's method, and our own script averages over energy, so counts and shares are approximate.", "A shell's centre is the mean energy of the middle 80% of its filled states, over all its element's atoms, and its marks are the means around their 10% and 90% points. Its count includes its share of the bonds, so a formally empty shell has one too.", "Energies are from the Fermi level, and states are counted down to −12 eV. A shell may have gaps between its marks, so its centre is a mean and needn't be a level. Weight in a distant band can pull a mark far out, and the centre too.", "Densities of states are of both spins, and are converged to about 5%, except beside narrow peaks and in dips. Those at the Fermi level are averaged over about 0.1 eV, so beside a steep edge they take in its tail.", "These states are calculated without spin–orbit coupling, which would split Au 5d."], "caution": "Some of these results are doubtful; see the notes after them.", "values": {"filled_shells": {"Pd 4d": {"electrons_per_atom": 9.5, "centre_eV": -2.47, "lower_mark_eV": -4.8, "upper_mark_eV": -1.0}, "Au 5d": {"electrons_per_atom": 9.8, "centre_eV": -4.52, "lower_mark_eV": -5.9, "upper_mark_eV": -2.0}}, "states_at_the_fermi_level_per_eV_per_atom": 0.27, "mean_states_per_eV_per_atom_in_ranges_from_the_fermi_level": {"−1.5 to 0 eV": 0.91, "−0.3 to 0 eV": 0.29, "0 to 0.3 eV": 0.3, "0 to 1.5 eV": 0.29}, "shares_at_the_fermi_level_percent": {"Pd 4d": 34, "Au 5d": 9, "the rest": 57}, "states_at_the_fermi_level_per_eV_per_atom_of_its_element": {"Pd 4d": 0.21, "Au 5d": 0.074}}, "structure": {"cell": {"a": 8.882, "b": 4.04, "c": 8.448, "beta": 107.53}, "sites": [["Mg", "4i", 0.3322, 0, 0.7826], ["Pd", "4i", 0.0018, 0, 0.3323], ["Pd", "4i", 0.3339, 0, 0.111], ["Au", "2a", 0, 0, 0], ["Au", "4i", 0.3347, 0, 0.4431]], "relaxed_in": "r²SCAN", "starting_structure": "a calculated one from the Alexandria database"}, "ground_state": {"method": "r²SCAN", "program": "our DFT code", "energy_above_hull_meV_per_atom": 32, "magnetic_order": "none"}, "notes_on_the_results": {"notes": ["Within 1.5 eV of the Fermi level the density of states, per eV and atom and averaged over about 0.1 eV, is highest (1.96) at the lower end of that range. Within 1.5 eV of the Fermi level it is lowest (0.26) at the upper end of that range.", "The rest of the states lies in shells that aren't named, such as most elements' outer s, or in no orbital, as between the atoms. At the Fermi level it is so large that the named shells are a poor description. Most metals' empty p shells aren't projected on, so their neighbours' counts and shares take in part of that weight."]}, "run_times": {"this_property": ["Our DFT code, r²SCAN single point with density of states (9 atoms, 500 k-points, 2,592-point k-mesh for the density of states): 38 s on 16 vCPUs (AMD EPYC)."]}}